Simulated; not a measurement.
{"formula": "Ca2ScAlO", "space_group": "P4/mmm", "property": "Bader charges", "method": {"name": "r²SCAN, with Bader's analysis of the density", "program": "our DFT code", "known_error": "In our tests on over 100 crystals, our DFT code's and VASP's mean charges of an element differed by 0.01 e in the median, and by about 0.3 e at most, in perchlorates, where our DFT code's match a calculation with all the electrons."}, "notes": ["A Bader charge is not an oxidation state: in a salt it's usually smaller, and in an alloy it also counts how the atoms share the space.", "Our own script averages the atoms' charges, and gives any maximum of the density on a bond between two like atoms of a non-metal or metalloid to those atoms.", "Electrons between the atoms, as in an electride, count as an atom's unless the density has a maximum there."], "structure": {"cell": {"a": 4.727, "c": 4.522}, "sites": [["Ca", "2e", 0, 0.5, 0.5], ["Sc", "1a", 0, 0, 0], ["Al", "1c", 0.5, 0.5, 0], ["O", "1b", 0, 0, 0.5]], "relaxed_in": "r²SCAN", "starting_structure": "a calculated one from the Alexandria database"}, "values": {"mean_charges_e": {"Ca": 1.29, "Sc": 1.33, "Al": -2.36, "O": -1.55}, "mean_basin_volumes_Å3": {"Ca": 13.8, "Sc": 15.2, "Al": 43.8, "O": 14.4}}, "ground_state": {"method": "r²SCAN", "program": "our DFT code", "energy_above_hull_meV_per_atom": 81, "magnetic_order": "none"}, "run_times": {"this_property": ["Our DFT code, r²SCAN single point with Bader charges (5 atoms, 864 k-points): 7 s on 4 vCPUs (AMD EPYC)."]}}